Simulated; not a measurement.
{"formula": "CoGaAl", "space_group": "Pnma", "property": "electric field gradients and quadrupole couplings", "method": {"name": "r²SCAN", "program": "dft", "known_error": "In our tests on 74 crystals, 83 quadrupole couplings of various elements lay typically 10% from the measured ones, and within 25% four times in five, though small ones can be far off."}, "notes": ["The gradients are for atoms at rest. Vzz is the tensor's principal value of largest size. A coupling is the size of eQVzz/h, for the isotope's tabulated quadrupole moment Q (Stone, IAEA, INDC(NDS)-0833, 2021).", "The remaining notes are on the crystal's structure and ground state.", "r²SCAN puts the magnetic metals Cr, Fe and Co too low in energy beside many of their compounds, so one that has been made can seem unstable, most of all where that element is among its competing phases."], "caution": "Some of these results are doubtful; see the notes after them.", "structure": {"cell": {"a": 7.764, "b": 4.02, "c": 5.644}, "sites": [["Co", "4c", 0.1134, 0.25, 0.0012], ["Ga", "4c", 0.3608, 0.25, 0.2532], ["Al", "4c", 0.3571, 0.25, 0.7427]], "relaxed_in": "r²SCAN", "starting_structure": "a calculated one from the Alexandria database"}, "values": {"sites": {"Co": {"Vzz_1e21_V_per_m2": -2.6, "asymmetry": 0.99, "isotope": "59Co", "quadrupole_coupling_size_MHz": 26.4, "highest_NQR_line_MHz": 5.07}, "Ga": {"Vzz_1e21_V_per_m2": 12.6, "asymmetry": 0.66, "isotope": "69Ga", "quadrupole_coupling_size_MHz": 52.1, "highest_NQR_line_MHz": 27.8}, "Al": {"Vzz_1e21_V_per_m2": 4.62, "asymmetry": 0.65, "Vzz_axis": "at 84° to its shortest bond (to Co)", "isotope": "27Al", "quadrupole_coupling_size_MHz": 16.4, "highest_NQR_line_MHz": 4.6}}}, "ground_state": {"method": "r²SCAN", "program": "dft", "energy_above_hull_meV_per_atom": 95, "magnetic_order": "none"}, "notes_on_the_results": {"notes": ["By Löwdin's projections, Al's p orbital along the axis of Vzz holds 0.54 electrons, and the two across it 0.76 each on average. These counts move charge from anions to cations, so they compare only between sites with like neighbours, and to about 0.03 electron. In our tests such counts followed large changes of a gradient, but not always those of about 10%.", "At Co and Ga, a coarser mesh of k-points may change the gradient by up to a quarter, or by 0.04 × 10²¹ V/m² where it is small.", "Where the asymmetry is near 1, Vzz's sign and axis say little."]}, "run_times": {"this_property": ["r²SCAN single point with electric field gradients (12 atoms, 1,056 k-points): 16 s on 16 vCPUs (AMD EPYC).", "r²SCAN single point with electric field gradients (12 atoms, 480 k-points): 33 s on 4 vCPUs (AMD EPYC).", "r²SCAN single point (12 atoms, 480 k-points): 40 s on 4 vCPUs (AMD EPYC).", "Together these used 9.1 vCPU-minutes."]}}